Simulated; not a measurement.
{"formula": "Mn2NiZnN", "space_group": "P4/mmm", "property": "orbital make-up of the electronic states", "method": {"name": "r²SCAN, with Löwdin's projections of the states", "program": "our DFT code", "known_error": "In our tests on 61 crystals, our DFT code and VASP agreed within 0.05 eV on a centre and 1 point on a share nine times in ten, but another choice of orbitals often changes a share by 10 to 60% of itself, and typically moves a centre by 0.1 eV, or by 0.3 for an early metal's d and 0.7 for a metal's p."}, "notes": ["Our DFT code projects the states on free atoms' orbitals, made orthogonal by Löwdin's method, and our own script averages over energy, so counts and shares are approximate.", "A shell's centre is the mean energy of the middle 80% of its filled states, over all its element's atoms, and its marks are the means around their 10% and 90% points. Its count includes its share of the bonds, so a formally empty shell has one too.", "What a shell has below the lowest energy that is counted, as in the 2s bands of N, O and F, is left out, so its count can be short.", "In our tests against measurement (in arXiv:1505.05245 and arXiv:2007.11150), r²SCAN put the d states of Zn and Cd 1.6 to 3.2 eV too high.", "Energies are from the Fermi level, and states are counted down to −12 eV, or −17 for Zn 3d. A shell may have gaps between its marks, so its centre is a mean and needn't be a level. Weight in a distant band can pull a mark far out, and the centre too.", "Densities of states are of both spins, and are converged to about 5%, except beside narrow peaks and in dips. Those at the Fermi level are averaged over about 0.1 eV, so beside a steep edge they take in its tail.", "The rest of the states lies in shells that aren't named, such as most elements' outer s, or in no orbital, as between the atoms. Most metals' empty p shells aren't projected on, so their neighbours' counts and shares take in part of that weight.", "The remaining notes are on the crystal's structure and ground state.", "r²SCAN can give a metal moments that are too large, or that the real one lacks, and can choose the wrong order."], "caution": "The crystal's structure or ground state is in some doubt; see the notes after the results.", "values": {"filled_shells": {"Mn 3d": {"electrons_per_atom": 5.6, "centre_eV": -3.08, "lower_mark_eV": -6.0, "upper_mark_eV": -0.9}, "Ni 3d": {"electrons_per_atom": 8.8, "centre_eV": -1.96, "lower_mark_eV": -4.3, "upper_mark_eV": -0.8}, "Zn 3d": {"electrons_per_atom": 10.0, "centre_eV": -7.52, "lower_mark_eV": -7.8, "upper_mark_eV": -7.2}, "N 2p": {"electrons_per_atom": 4.4, "centre_eV": -6.45, "lower_mark_eV": -8.2, "upper_mark_eV": -2.8}}, "states_at_the_fermi_level_per_eV_per_atom": 0.45, "mean_states_per_eV_per_atom_in_ranges_from_the_fermi_level": {"−1.5 to 0 eV": 0.78, "−0.3 to 0 eV": 0.55, "0 to 0.3 eV": 0.42, "0 to 1.5 eV": 0.47}, "shares_at_the_fermi_level_percent": {"Mn 3d": 52, "Ni 3d": 24, "N 2p": 4, "the rest": 20}, "states_at_the_fermi_level_per_eV_per_atom_of_its_element": {"Mn 3d": 0.58, "Ni 3d": 0.53, "Zn 3d": 0.009, "N 2p": 0.082}}, "structure": {"cell": {"a": 3.894, "c": 3.827}, "sites": [["Mn", "2e", 0, 0.5, 0.5], ["Ni", "1a", 0, 0, 0], ["Zn", "1c", 0.5, 0.5, 0], ["N", "1b", 0, 0, 0.5]], "relaxed_in": "r²SCAN", "starting_structure": "a calculated one from the Alexandria database"}, "ground_state": {"method": "r²SCAN", "program": "our DFT code", "energy_above_hull_meV_per_atom": 90, "magnetic_order": "antiferromagnetic"}, "notes_on_the_results": {"notes": ["Within 1.5 eV of the Fermi level the density of states, per eV and atom and averaged over about 0.1 eV, is highest (1.46) at the lower end of that range. Within 1.5 eV of the Fermi level it is lowest (0.36) at +0.45 eV.", "The remaining notes are on the crystal's structure and ground state.", "In its magnetic order, a distortion shifts atoms by up to 0.02 Å, which is averaged out in the structure that is given."]}, "run_times": {"this_property": ["Our DFT code, r²SCAN single point with density of states (20 atoms, 225 k-points, 1,377-point k-mesh for the density of states, spin-polarised): 50 s on 16 vCPUs (AMD EPYC)."]}}